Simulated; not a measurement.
{"formula": "Li2HfO3", "space_group": "C2/c", "property": "point defect", "of": {"defect": "O vacancy", "site": ["O", "8f", 0.2298, 0.4243, 0.5135]}, "method": {"name": "HSE06 supercell at one k-point, with the atoms held where r²SCAN left them after a search in PBEsol, and corrected for its size", "program": "VASP 6.6.1, with our DFT code for the band gap and the permittivities, and pydefect 0.10.1 for the correction", "known_error": "Seven anion vacancies' levels were 0.5 eV from measured ones on average."}, "notes": ["Each charge's spin was chosen at a k-point that splits degenerate levels, and in PBEsol unless another came close there, so a higher one may be the true one.", "The remaining notes are on the crystal's structure and ground state.", "The gap in r²SCAN is typically 20 to 30% too narrow, by our tests."], "caution": "Some of these results are doubtful; see the notes after them.", "values": {"host_band_gap_eV": 6.02, "stable_charges": [2, 1, 0, -2], "further_charges_may_be_stable": true, "transition_levels": [{"charges": "+2/+1", "above_valence_band_eV": 3.78, "below_conduction_band_eV": 2.24}, {"charges": "+1/0", "above_valence_band_eV": 4.54, "below_conduction_band_eV": 1.48}, {"charges": "0/-2", "above_valence_band_eV": 5.96, "below_conduction_band_eV": 0.05}]}, "structure": {"cell": {"a": 5.363, "b": 8.967, "c": 5.359, "beta": 112.29}, "sites": [["Li", "4e", 0, 0.2407, 0.25], ["Li", "4e", 0, 0.9249, 0.25], ["Hf", "4e", 0, 0.5913, 0.25], ["O", "4c", 0.25, 0.25, 0], ["O", "8f", 0.2298, 0.4243, 0.5135]], "relaxed_in": "r²SCAN", "starting_structure": "a calculated one from the Materials Cloud three-dimensional crystals database, as copied in the data set Massive Atomic Diversity"}, "ground_state": {"method": "r²SCAN", "program": "our DFT code", "energy_above_hull_meV_per_atom": 0, "magnetic_order": "none"}, "notes_on_the_results": {"notes": ["Charges from +2 to −2 were calculated, in a supercell of 96 atoms whose images lie 10.7 Å apart. There, at one mean-value k-point, away from Γ, VASP relaxed 14 defect structures with PBEsol, and then, with r²SCAN, the best at each charge that the defect held. A relaxation stops, often at its first step in the second functional, once it is predicted to gain under 4 meV more in the first or 8 meV in the second, and that gain is counted. One that runs out of steps may have up to 50 meV left. The size correction (after Kumagai and Oba) uses a static permittivity of 19 to 47 by axis. Of two sites it is on the one that is lowest at a charge of +2, by 0.66 eV in PBEsol. Its other charges were started only there, and on another site its levels may differ.", "VASP then ran HSE06 on five of the defect's structures and on the perfect cell, with the atoms held. Those are the states that were stable in r²SCAN or might become so, and the hybrid hasn't tested any other charge. The valence-band top is the perfect cell's highest level, moved by r²SCAN's step from its k-point to the true top, and the gap of 6.0 eV is HSE06's by our DFT code. These values leave out spin–orbit coupling, which narrows the ground state's gap by 0.02 eV.", "As the Fermi level rises through the gap, the defect's charge goes from +2 to +1, then 0, then −2. (+2/+1) lies 3.78 eV above the valence-band top and 2.24 eV below the conduction-band bottom. (+1/0) lies 4.54 eV above the valence-band top and 1.48 eV below the conduction-band bottom. (0/−2) lies 5.96 eV above the valence-band top and 0.05 eV below the conduction-band bottom. It takes more than one electron at once, but there the charge −1 lies 0.00 eV higher, so near that a negative U isn't shown.", "Counting from the valence-band top, the study from r²SCAN's energies, in the same gap, has (+2/+1) at 3.69 eV; (+1/0) at 4.57 eV; (0/−1) at 5.88 eV; (−1/−2) at 5.92 eV.", "At a charge of +2, its 4 nearest Li (at first 2.03 to 2.38 Å away) move about 0.3 Å outwards, and its 2 nearest Hf (at first 2.09 Å away) move about 0.25 Å outwards. At a charge of +1, with one unpaired electron and 58% of the atoms' spin on two Hf, its 4 nearest Li (at first 2.03 to 2.38 Å away) move about 0.2 Å outwards, and its 2 nearest Hf (at first 2.09 Å away) move about 0.1 Å outwards. At a charge of 0, its 4 nearest Li (at first 2.03 to 2.38 Å away) move about 0.1 Å outwards, and its 2 nearest Hf (at first 2.09 Å away) move by under 0.05 Å on average. At a charge of −2, with two unpaired electrons and 85% of the atoms' spin on two Hf, its 4 nearest Li (at first 2.03 to 2.38 Å away) move about 0.05 Å outwards, and its 2 nearest Hf (at first 2.09 Å away) move about 0.2 Å inwards.", "That near the conduction-band bottom, and at so high a charge, (0/−2) may not lie in the gap at all, given the error of the correction for the cell's size.", "In the study in r²SCAN, the last electron at a charge of −2 is bound hardly more deeply, if at all, than one that traps itself in the perfect crystal, which gains 0.32 eV with its self-interaction avoided. So it may belong or pass to the host, and that charge may not be stable. HSE06 often makes so wide a gap too narrow, by a few tenths of an eV or, in the widest, by over 2 eV, so levels may lie further from one edge or both than is given, and one just inside the true gap may be missed."]}, "run_times": {"this_property": ["Our DFT code, r²SCAN single point (12 atoms, 84 k-points): 6 s on 4 vCPUs (Intel Xeon 6975P-C).", "Our DFT code, HSE06 single point with band energies (12 atoms, 60 k-points, bands at 3 k-points): 42 s on 16 vCPUs (Intel Xeon).", "Our DFT code, r²SCAN single point with band energies (12 atoms, 180 k-points, bands at 4 k-points): 26 s on 4 vCPUs (Intel Xeon 6975P-C).", "Our DFT code, r²SCAN DFPT Γ-point phonons, permittivity and Born charges with their ground state (12 atoms, 84 k-points, further k-points of its own for the field's response): 33 s on 4 vCPUs (AMD EPYC 9R45).", "pydefect, finite-size charge corrections, 20 runs: 2 to 4 s each on 4 vCPUs, summing to 53 s.", "Its runs, timed or not, include those on the perfect crystal, and the semilocal search for the defect's structures."]}}